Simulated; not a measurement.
{"formula": "Y2ZrO5", "space_group": "Pnma", "property": "infrared spectrum", "method": {"name": "r²SCAN, from the harmonic vibrations at Γ and the Born charges", "program": "dft", "known_error": "In our tests of r²SCAN on 200 measured infrared and Raman lines of 41 crystals, half of the frequencies were within 1.6% and nine in ten within 7%, soft ones worst, but no intensity was compared with a measurement."}, "notes": ["By symmetry, the optical modes are 14Ag + 10B1g + 14B2g + 10B3g, seen in Raman spectra alone; 13B1u + 9B2u + 13B3u, seen in infrared spectra alone; and 10Au, seen in neither.", "Only a few kinds of bond are examined in naming a mode's motion, so it may also stretch others.", "The lines are at their harmonic, transverse frequencies. Stability away from Γ wasn't calculated. Intensities are areas, averaged over directions and for a mole of the formula as it's written. A relative one has the largest as 100, and is null where symmetry forbids the line. Brackets give the direction of the field that is absorbed. Only the main shares of the kinetic energy are given.", "The remaining notes are on the crystal's structure and ground state.", "The gap in r²SCAN is typically 20 to 30% too narrow, by our tests."], "caution": "Some of these results are doubtful; see the notes after them.", "structure": {"cell": {"a": 9.63, "b": 6.559, "c": 5.972}, "sites": [["Y", "8d", 0.1747, 0.0015, 0.0176], ["Zr", "4c", 0.0055, 0.25, 0.5611], ["O", "4c", 0.004, 0.25, 0.9421], ["O", "4c", 0.1843, 0.25, 0.3331], ["O", "4c", 0.2926, 0.25, 0.8117], ["O", "8d", 0.0949, 0.5283, 0.6538]], "relaxed_in": "r²SCAN", "starting_structure": "a calculated one from the Alexandria database"}, "values": {"infrared_active_lines": 35, "strongest_line_cm-1": 309, "its_intensity_km_per_mol": 1668, "total_intensity_km_per_mol": 7787, "highest_polar_longitudinal_frequency_cm-1": 674, "lines": [{"frequency_cm-1": 76, "symmetry": "B1g", "relative_intensity": null, "raman_active": true, "kinetic_energy": "Y 92%"}, {"frequency_cm-1": 91, "symmetry": "Au", "relative_intensity": null, "raman_active": false, "kinetic_energy": "Y 96%"}, {"frequency_cm-1": 105, "symmetry": "B3g", "relative_intensity": null, "raman_active": true, "kinetic_energy": "Y 93%"}, {"frequency_cm-1": 116, "symmetry": "Ag", "relative_intensity": null, "raman_active": true, "kinetic_energy": "Y 88%"}, {"frequency_cm-1": 129, "symmetry": "Au", "relative_intensity": null, "raman_active": false, "kinetic_energy": "Zr 55%, Y 36%"}, {"frequency_cm-1": 138, "symmetry": "B1g", "relative_intensity": null, "raman_active": true, "kinetic_energy": "Y 94%"}, {"frequency_cm-1": 141, "symmetry": "B1u (∥ c)", "relative_intensity": 0, "raman_active": false, "kinetic_energy": "Y 60%, Zr 33%"}, {"frequency_cm-1": 145, "symmetry": "B3u (∥ a)", "relative_intensity": 0, "raman_active": false, "kinetic_energy": "Zr 66%, Y 19%"}, {"frequency_cm-1": 146, "symmetry": "B2u (∥ b)", "relative_intensity": 2, "raman_active": false, "kinetic_energy": "Y 84%"}, {"frequency_cm-1": 146, "symmetry": "Au", "relative_intensity": null, "raman_active": false, "kinetic_energy": "Y 92%"}, {"frequency_cm-1": 155, "symmetry": "B2u (∥ b)", "relative_intensity": 0, "raman_active": false, "kinetic_energy": "Y 63%, Zr 34%"}, {"frequency_cm-1": 158, "symmetry": "B2g", "relative_intensity": null, "raman_active": true, "kinetic_energy": "Zr 69%, Y 19%"}, {"frequency_cm-1": 163, "symmetry": "B3g", "relative_intensity": null, "raman_active": true, "kinetic_energy": "Y 77%"}, {"frequency_cm-1": 172, "symmetry": "Au", "relative_intensity": null, "raman_active": false, "kinetic_energy": "Y 64%, Zr 31%"}, {"frequency_cm-1": 176, "symmetry": "Ag", "relative_intensity": null, "raman_active": true, "kinetic_energy": "Zr 87%"}, {"frequency_cm-1": 189, "symmetry": "B2g", "relative_intensity": null, "raman_active": true, "kinetic_energy": "Zr 86%"}, {"frequency_cm-1": 199, "symmetry": "Ag", "relative_intensity": null, "raman_active": true, "kinetic_energy": "Zr 77%, Y 18%"}, {"frequency_cm-1": 199, "symmetry": "B1g", "relative_intensity": null, "raman_active": true, "kinetic_energy": "Y 99%"}, {"frequency_cm-1": 205, "symmetry": "B2g", "relative_intensity": null, "raman_active": true, "kinetic_energy": "Y 71%, O 23%"}, {"frequency_cm-1": 205, "symmetry": "B1u (∥ c)", "relative_intensity": 4, "raman_active": false, "kinetic_energy": "Y 59%, Zr 34%"}, {"frequency_cm-1": 206, "symmetry": "B3g", "relative_intensity": null, "raman_active": true, "kinetic_energy": "Y 79%"}, {"frequency_cm-1": 219, "symmetry": "B1u (∥ c)", "relative_intensity": 0, "raman_active": false, "kinetic_energy": "Zr 44%, Y 37%, O 20%"}, {"frequency_cm-1": 225, "symmetry": "Ag", "relative_intensity": null, "raman_active": true, "kinetic_energy": "Y 91%"}, {"frequency_cm-1": 227, "symmetry": "B3u (∥ a)", "relative_intensity": 35, "raman_active": false, "kinetic_energy": "O 49%, Y 39%"}, {"frequency_cm-1": 236, "symmetry": "B2u (∥ b)", "relative_intensity": 0, "raman_active": false, "kinetic_energy": "Y 91%"}, {"frequency_cm-1": 242, "symmetry": "B3u (∥ a)", "relative_intensity": 0, "raman_active": false, "kinetic_energy": "Y 58%, Zr 25%, O 18%"}, {"frequency_cm-1": 243, "symmetry": "B1g", "relative_intensity": null, "raman_active": true, "kinetic_energy": "O 85%"}, {"frequency_cm-1": 243, "symmetry": "Au", "relative_intensity": null, "raman_active": false, "kinetic_energy": "O 92%"}, {"frequency_cm-1": 249, "symmetry": "B2g", "relative_intensity": null, "raman_active": true, "kinetic_energy": "Y 87%"}, {"frequency_cm-1": 256, "symmetry": "Ag", "relative_intensity": null, "raman_active": true, "kinetic_energy": "Y 73%, Zr 22%"}, {"frequency_cm-1": 258, "symmetry": "B3g", "relative_intensity": null, "raman_active": true, "kinetic_energy": "O 76%, Y 20%"}, {"frequency_cm-1": 265, "symmetry": "B1u (∥ c)", "relative_intensity": 7, "raman_active": false, "kinetic_energy": "Y 80%"}, {"frequency_cm-1": 278, "symmetry": "B1g", "relative_intensity": null, "raman_active": true, "kinetic_energy": "Zr 75%, O 25%"}, {"frequency_cm-1": 280, "symmetry": "B2u (∥ b)", "relative_intensity": 53, "raman_active": false, "kinetic_energy": "O 88%"}, {"frequency_cm-1": 284, "symmetry": "B3u (∥ a)", "relative_intensity": 0, "raman_active": false, "kinetic_energy": "Y 50%, O 35%, Zr 15%"}, {"frequency_cm-1": 285, "symmetry": "B3g", "relative_intensity": null, "raman_active": true, "kinetic_energy": "O 63%, Y 21%, Zr 17%"}, {"frequency_cm-1": 291, "symmetry": "Ag", "relative_intensity": null, "raman_active": true, "kinetic_energy": "O 82%, Y 16%"}, {"frequency_cm-1": 292, "symmetry": "B1u (∥ c)", "relative_intensity": 82, "raman_active": false, "kinetic_energy": "O 80%, Zr 16%"}, {"frequency_cm-1": 292, "symmetry": "B2g", "relative_intensity": null, "raman_active": true, "kinetic_energy": "Y 53%, O 34%"}, {"frequency_cm-1": 304, "symmetry": "B2g", "relative_intensity": null, "raman_active": true, "kinetic_energy": "O 60%, Y 27%"}, {"frequency_cm-1": 309, "symmetry": "B3u (∥ a)", "relative_intensity": 100, "raman_active": false, "kinetic_energy": "O 77%, Zr 17%"}, {"frequency_cm-1": 313, "symmetry": "B2u (∥ b)", "relative_intensity": 88, "raman_active": false, "kinetic_energy": "O 87%"}, {"frequency_cm-1": 317, "symmetry": "B3u (∥ a)", "relative_intensity": 4, "raman_active": false, "kinetic_energy": "Y 61%, O 20%, Zr 19%"}, {"frequency_cm-1": 324, "symmetry": "Ag", "relative_intensity": null, "raman_active": true, "kinetic_energy": "O 95%"}, {"frequency_cm-1": 331, "symmetry": "Au", "relative_intensity": null, "raman_active": false, "kinetic_energy": "O 95%"}, {"frequency_cm-1": 336, "symmetry": "B2g", "relative_intensity": null, "raman_active": true, "kinetic_energy": "O 89%"}, {"frequency_cm-1": 340, "symmetry": "Ag", "relative_intensity": null, "raman_active": true, "kinetic_energy": "O 94%", "motion": "stretches Zr–O"}, {"frequency_cm-1": 341, "symmetry": "B3g", "relative_intensity": null, "raman_active": true, "kinetic_energy": "O 70%, Zr 23%"}, {"frequency_cm-1": 343, "symmetry": "B1g", "relative_intensity": null, "raman_active": true, "kinetic_energy": "O 96%"}, {"frequency_cm-1": 343, "symmetry": "B3u (∥ a)", "relative_intensity": 2, "raman_active": false, "kinetic_energy": "O 96%"}, {"frequency_cm-1": 345, "symmetry": "B1u (∥ c)", "relative_intensity": 4, "raman_active": false, "kinetic_energy": "O 92%"}, {"frequency_cm-1": 348, "symmetry": "Au", "relative_intensity": null, "raman_active": false, "kinetic_energy": "O 95%"}, {"frequency_cm-1": 356, "symmetry": "B1u (∥ c)", "relative_intensity": 31, "raman_active": false, "kinetic_energy": "O 92%", "motion": "stretches Zr–O"}, {"frequency_cm-1": 360, "symmetry": "B2u (∥ b)", "relative_intensity": 10, "raman_active": false, "kinetic_energy": "O 98%"}, {"frequency_cm-1": 360, "symmetry": "B2g", "relative_intensity": null, "raman_active": true, "kinetic_energy": "O 96%", "motion": "stretches Zr–O"}, {"frequency_cm-1": 375, "symmetry": "B3g", "relative_intensity": null, "raman_active": true, "kinetic_energy": "O 80%, Zr 19%"}, {"frequency_cm-1": 387, "symmetry": "B1u (∥ c)", "relative_intensity": 5, "raman_active": false, "kinetic_energy": "O 98%"}, {"frequency_cm-1": 388, "symmetry": "B2u (∥ b)", "relative_intensity": 0, "raman_active": false, "kinetic_energy": "O 99%"}, {"frequency_cm-1": 392, "symmetry": "B3u (∥ a)", "relative_intensity": 8, "raman_active": false, "kinetic_energy": "O 90%"}, {"frequency_cm-1": 397, "symmetry": "Ag", "relative_intensity": null, "raman_active": true, "kinetic_energy": "O 99%"}, {"frequency_cm-1": 400, "symmetry": "Ag", "relative_intensity": null, "raman_active": true, "kinetic_energy": "O 98%"}, {"frequency_cm-1": 408, "symmetry": "Ag", "relative_intensity": null, "raman_active": true, "kinetic_energy": "O 99%", "motion": "stretches Zr–O"}, {"frequency_cm-1": 412, "symmetry": "B2g", "relative_intensity": null, "raman_active": true, "kinetic_energy": "O 92%", "motion": "stretches Zr–O"}, {"frequency_cm-1": 413, "symmetry": "B1u (∥ c)", "relative_intensity": 0, "raman_active": false, "kinetic_energy": "O 97%"}, {"frequency_cm-1": 415, "symmetry": "B1g", "relative_intensity": null, "raman_active": true, "kinetic_energy": "O 96%"}, {"frequency_cm-1": 445, "symmetry": "B3u (∥ a)", "relative_intensity": 0, "raman_active": false, "kinetic_energy": "O 98%", "motion": "stretches Zr–O"}, {"frequency_cm-1": 452, "symmetry": "Au", "relative_intensity": null, "raman_active": false, "kinetic_energy": "O 95%", "motion": "stretches Zr–O"}, {"frequency_cm-1": 462, "symmetry": "B1u (∥ c)", "relative_intensity": 0, "raman_active": false, "kinetic_energy": "O 96%"}, {"frequency_cm-1": 469, "symmetry": "B3g", "relative_intensity": null, "raman_active": true, "kinetic_energy": "O 84%"}, {"frequency_cm-1": 471, "symmetry": "B2g", "relative_intensity": null, "raman_active": true, "kinetic_energy": "O 95%"}, {"frequency_cm-1": 476, "symmetry": "B2u (∥ b)", "relative_intensity": 15, "raman_active": false, "kinetic_energy": "O 96%", "motion": "stretches Zr–O"}, {"frequency_cm-1": 479, "symmetry": "Au", "relative_intensity": null, "raman_active": false, "kinetic_energy": "O 99%", "motion": "stretches Zr–O"}, {"frequency_cm-1": 486, "symmetry": "B1g", "relative_intensity": null, "raman_active": true, "kinetic_energy": "O 98%"}, {"frequency_cm-1": 490, "symmetry": "B3u (∥ a)", "relative_intensity": 3, "raman_active": false, "kinetic_energy": "O 98%"}, {"frequency_cm-1": 500, "symmetry": "B2u (∥ b)", "relative_intensity": 1, "raman_active": false, "kinetic_energy": "O 100%"}, {"frequency_cm-1": 512, "symmetry": "B3u (∥ a)", "relative_intensity": 2, "raman_active": false, "kinetic_energy": "O 86%", "motion": "stretches Zr–O"}, {"frequency_cm-1": 514, "symmetry": "B1u (∥ c)", "relative_intensity": 1, "raman_active": false, "kinetic_energy": "O 98%"}, {"frequency_cm-1": 515, "symmetry": "B3g", "relative_intensity": null, "raman_active": true, "kinetic_energy": "O 97%", "motion": "stretches Zr–O"}, {"frequency_cm-1": 519, "symmetry": "B2g", "relative_intensity": null, "raman_active": true, "kinetic_energy": "O 96%", "motion": "stretches Zr–O"}, {"frequency_cm-1": 521, "symmetry": "B1g", "relative_intensity": null, "raman_active": true, "kinetic_energy": "O 90%", "motion": "stretches Zr–O"}, {"frequency_cm-1": 523, "symmetry": "Ag", "relative_intensity": null, "raman_active": true, "kinetic_energy": "O 100%"}, {"frequency_cm-1": 529, "symmetry": "Au", "relative_intensity": null, "raman_active": false, "kinetic_energy": "O 99%"}, {"frequency_cm-1": 534, "symmetry": "B2g", "relative_intensity": null, "raman_active": true, "kinetic_energy": "O 98%", "motion": "stretches Zr–O"}, {"frequency_cm-1": 552, "symmetry": "Ag", "relative_intensity": null, "raman_active": true, "kinetic_energy": "O 99%", "motion": "stretches Zr–O"}, {"frequency_cm-1": 571, "symmetry": "B3g", "relative_intensity": null, "raman_active": true, "kinetic_energy": "O 100%", "motion": "stretches Zr–O"}, {"frequency_cm-1": 575, "symmetry": "B2g", "relative_intensity": null, "raman_active": true, "kinetic_energy": "O 96%"}, {"frequency_cm-1": 598, "symmetry": "B1g", "relative_intensity": null, "raman_active": true, "kinetic_energy": "O 95%", "motion": "stretches Zr–O"}, {"frequency_cm-1": 599, "symmetry": "B3u (∥ a)", "relative_intensity": 0, "raman_active": false, "kinetic_energy": "O 100%"}, {"frequency_cm-1": 631, "symmetry": "B1u (∥ c)", "relative_intensity": 3, "raman_active": false, "kinetic_energy": "O 85%", "motion": "stretches Zr–O"}, {"frequency_cm-1": 637, "symmetry": "B2g", "relative_intensity": null, "raman_active": true, "kinetic_energy": "O 96%", "motion": "stretches Zr–O"}, {"frequency_cm-1": 643, "symmetry": "B3u (∥ a)", "relative_intensity": 0, "raman_active": false, "kinetic_energy": "O 98%", "motion": "stretches Zr–O"}, {"frequency_cm-1": 645, "symmetry": "Ag", "relative_intensity": null, "raman_active": true, "kinetic_energy": "O 100%", "motion": "stretches Zr–O"}, {"frequency_cm-1": 660, "symmetry": "B1u (∥ c)", "relative_intensity": 1, "raman_active": false, "kinetic_energy": "O 100%", "motion": "stretches Zr–O"}]}, "ground_state": {"method": "r²SCAN", "program": "dft", "energy_above_hull_meV_per_atom": 30, "magnetic_order": "none"}, "notes_on_the_results": {"notes": ["The second strongest line, at 313 cm⁻¹, is 88% as strong as the strongest, so a small error could make them change places.", "The Born charges, as means over directions and each element's atoms, are 3.84 for Y, 5.03 for Zr and −2.54 for O. A line's dipole needn't follow from the mean Born charges, since their principal values run from −3.05 to −1.95 for O."]}, "run_times": {"this_property": ["r²SCAN DFPT Γ-point phonons, permittivity and Born charges with their ground state (32 atoms, 24 k-points, further k-points of its own for the field's response): 6 s on one H100 GPU."]}}